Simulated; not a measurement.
{"formula": "Ce3AmZr4O14", "space_group": "R-3m", "property": "magnetic ordering temperature, exchange couplings and magnons", "method": {"name": "r²SCAN+U (U = 1 eV on Ce) fit to collinear orders' energies, with a classical Monte Carlo", "program": "The DFT code and UppASD 6.0.2", "known_error": "Our tests had too few crystals with such spins to give its error."}, "notes": ["These values belong to the calculated collinear order, which may well not be the real one, and another order would have others.", "Because of the f moments of Am and Ce, none of the figures below is given as a value.", "The Curie–Weiss temperature is much rougher than an ordering temperature, and can have the wrong sign where couplings compete.", "With a U the couplings and magnons may still be too strong. Classical spins order too low, which can hide that in the temperature.", "The remaining notes are on the crystal's structure and ground state.", "One compound that might be among its lowest competing phases, Ce₅Am₁₁O₂₄ (structure by analogy, space group P1, with 40 atoms in its primitive cell), went uncalculated, so the energy above the hull may be too low.", "Nearly all the compounds of Am from which the hull is built are copies of like elements' compounds, so a missing competing phase is likelier than usual.", "A partly filled 5f shell has several states in r²SCAN, and a calculation can end in one that is up to 0.1 eV per atom above the lowest, with another gap and another ranking of the magnetic orders. In our tests against measurement, r²SCAN bound trivalent americium too weakly, by about 0.8 eV for each Am atom, and tetravalent by 0.4. So it can make americium divalent where it really isn't.", "The ground state's moments on americium are the spins alone, without the orbital moments that spin–orbit coupling brings. In trivalent americium, the usual kind, the orbital moment cancels the spin, so americium may really have no moment.", "r²SCAN puts the filled 5f levels of americium too high and the empty ones too low, so the real gap may be much wider than r²SCAN's, as it was by 1.5 to 2 eV in our tests of three dioxides.", "The ground state's two gaps alone don't show whether spin–orbit coupling has inverted the bands.", "r²SCAN+U can choose the wrong magnetic order, or give one to a crystal that really has none."], "caution": "The crystal's structure or ground state is in some doubt; see the notes after the results.", "values": {"curie_temperature_K": null}, "structure": {"cell": {"a": 7.58, "c": 18.626}, "sites": [["Ce", "9d", 0.5, 0, 0.5], ["Am", "3a", 0, 0, 0], ["Zr", "3b", 0, 0, 0.5], ["Zr", "9e", 0.5, 0, 0], ["O", "6c", 0, 0, 0.1239], ["O", "18h", 0.1389, 0.8611, 0.4443], ["O", "18h", 0.1395, 0.8605, 0.6945]], "relaxed_in": "r²SCAN+U (U = 1 eV on Ce)", "starting_structure": "a guess, made by putting other elements into another crystal's structure, with its cell estimated from like compounds, by learned potentials and a fit to DFT's volumes"}, "ground_state": {"method": "r²SCAN+U", "program": "dft", "energy_above_hull_meV_per_atom": 0, "magnetic_order": "ferromagnetic", "kind_of_order_is_decided_in_this_method": false}, "notes_on_the_results": {"notes": ["The couplings are from the energies of collinear orders, with the relaxed crystal held. 14 runs were made, in cells of up to 44 atoms, of which 1 is left out, for moments that changed their sizes or directions. The k-meshes have 32 to 64 points.", "They are fitted to E = −Σ J e·e over pairs of unit vectors, so a positive J favours parallel spins. There are 7 couplings, out to 7.6 Å, which take in those of longer bonds. Of the couplings, 3 are too small to tell from none, and taken as none. The fit has no separate term for one bond within that reach, at 7.58 Å, so its coupling is either missing or taken in by others. The fit misses the energies by 0.01 meV per spin, where those energies span 5.9 meV per spin. The spins are Ce 1.0 and Am 6.0 μB, by the orders' net moments. Spin–orbit coupling is left out, and the functional describes the f moments of Am and Ce badly, so what follows may be far from the truth.", "The chief couplings in meV, each with the first atom's number of such neighbours: Ce–Ce −0.32 (4 at 3.79 Å), −0.04 (4 at 6.58 Å), +0.05 (2 at 7.58 Å); Ce–Am +1.96 (2 at 3.80 Å).", "All of one atom's couplings add up to: Ce +2.58, Am +11.8 meV.", "In the model this order is stable against every small turn, so no spiral, canting or other order lies lower.", "In a classical Monte Carlo (UppASD) it orders at 11 K, against 24 K in mean field. The Curie–Weiss temperature is +14 K for these classical spins.", "Magnons, by UppASD's linear spin-wave theory without anisotropy: their band is 12 meV wide, and the stiffness D of ħω = Dq² is 7.2 meV Å², the geometric mean of three principal values that run from 4.1 to 23. That is an exchange stiffness A of 0.08 pJ/m.", "With the same couplings, quantum spins that all had one S would have mean-field and Curie–Weiss temperatures (S + 1)/S times as large as these classical ones. But the model's moments differ in size, and if the real spins do too, no such factor holds.", "The remaining notes are on the crystal's structure and ground state.", "The magnetic order is undecided, since the lowest states are too close to rank with confidence."]}, "run_times": {"this_property": ["r²SCAN+U single point, 2 runs (22 atoms, 4×4×4 k-mesh, spin-polarised): 2.8 min each on 4 vCPUs (Intel Xeon).", "r²SCAN+U single point, 12 runs (spin-polarised): from 72 s (22 atoms, 4×4×4 k-mesh) to 13 min (44 atoms, 36 k-points) on 16 vCPUs, summing to 48 min.", "r²SCAN+U single point, with its SCF unconverged (44 atoms, 36 k-points, spin-polarised): 13 min on 16 vCPUs (Intel Xeon).", "UppASD, classical Heisenberg Monte Carlo temperature scan with the model's ground state and spin waves (4 spins and 21 couplings per cell, supercells of some thousands of spins): 13 s on 16 vCPUs (Intel Xeon).", "Together these used 17 vCPU-hours."]}}